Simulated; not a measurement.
{"formula": "TlCo2SnCl8", "space_group": "R-3", "property": "relaxed structure and formation energy", "method": {"name": "r²SCAN+U+rVV10 (U = 2.3 eV on Co)", "program": "our DFT code", "known_error": "On oxides and halides with a U in our tests, it missed measured formation enthalpies by 0.03 eV per atom and volumes by 2% on average. Its competing phases and elements may have used any of our builds. Put on one zero, their energies agreed within 0.13 meV per atom in nine of ten, but about one magnetic run in fifty ended in another state."}, "notes": ["A learned potential took the relaxation's first steps, and DFT finished it. No distortion of lower symmetry was looked for, except any that an order of spins or orbitals brings, so the crystal may be unstable against one.", "The values with spin–orbit coupling rest on a further run, with no atom moved and the spins started along c. All the others leave it out. In our tests on six compounds, our DFT code and VASP differed by 0.01 eV per atom on average in the coupling's effect on the formation energy.", "The hull is built from a list of measured and predicted phases of these elements, in the same method. Most of those were relaxed by a learned potential and then loosely by DFT, which in a few left the potential's cell as it was.", "The energies of the metals with a U, and of O₂, F₂ and Cl₂, each have a shift that is fitted to measured formation enthalpies.", "A label such as Cl1 counts that element's sites, in the structure's order.", "The formation energy is relative to hcp Tl, Co's fitted energy, grey Sn and Cl₂'s fitted energy.", "Our list of phases has no other structure of this formula, so none was compared.", "Its gap is called direct or indirect in the zone of the magnetic cell, which is twice as large as the crystal's primitive cell and folds its bands.", "In our tests on five chlorides and bromides, the gap in r²SCAN with a U was up to 1.5 eV too narrow.", "r²SCAN+U+rVV10 can choose the wrong magnetic order, or give one to a crystal that really has none."], "caution": "Some of these results are doubtful; see the notes after them.", "structure": {"cell": {"a": 6.272, "c": 26.936}, "sites": [["Tl", "3a", 0, 0, 0], ["Co", "6c", 0, 0, 0.2507], ["Sn", "3b", 0, 0, 0.5], ["Cl", "6c", 0, 0, 0.3324], ["Cl", "18f", -0.019, 0.3291, 0.4435]], "relaxed_in": "r²SCAN+U+rVV10 (U = 2.3 eV on Co)", "before_relaxation": {"source": "a calculated one from the Alexandria database", "space_group": "R-3", "cell": {"a": 6.5, "c": 28.349}, "sites": [["Tl", "3a", 0, 0, 0], ["Co", "6c", 0, 0, 0.2515], ["Sn", "3b", 0, 0, 0.5], ["Cl", "6c", 0, 0, 0.3282], ["Cl", "18f", 0.0002, 0.3518, 0.4406]]}}, "values": {"formation_energy_eV_per_atom": -1.006, "energy_above_hull_meV_per_atom": 130, "band_gap_eV": 0.35, "gap_is_direct": false, "least_direct_gap_eV": 0.41, "density_g_per_cm3": 3.93, "volume_Å3_per_atom": 25.49, "magnetic_order": "antiferromagnetic", "kind_of_order_is_decided_in_this_method": true, "net_moment_μB_per_formula_unit": 0.0, "formation_energy_with_spin_orbit_eV_per_atom": -0.987, "band_gap_with_spin_orbit_eV": 0.35, "dimensions_of_bonding": 3, "is_polar": false, "nearest_neighbours_Å": {"Co–Cl": 2.2, "Sn–Cl": 2.61, "Tl–Cl": 3.57}, "neighbours": {"Tl": "12 Cl (6 at 3.57 and 6 at 3.62 Å) [TlCl₁₂ cuboctahedron]", "Co": "4 Cl (1 at 2.20 and 3 at 2.29 Å) [CoCl₄ tetrahedron]", "Sn": "6 Cl at 2.61 Å [SnCl₆ octahedron]", "Cl1": "1 Co at 2.20 Å and 3 Tl at 3.62 Å", "Cl2": "1 Co at 2.29 Å, 1 Sn at 2.61 Å (Co–Cl–Sn 121°) and 1 Tl at 3.57 Å"}, "lowest_mixture_of_other_formulas": [{"formula": "CoCl2", "space_group": "R-3m", "share_of_atoms": 0.5, "formation_energy_eV_per_atom": -1.06, "structure_is_from": "the Materials Project"}, {"formula": "Tl2SnCl6", "space_group": "Fm-3m", "share_of_atoms": 0.375, "formation_energy_eV_per_atom": -1.235, "structure_is_from": "the Materials Project"}, {"formula": "SnCl2", "space_group": "Pnma", "share_of_atoms": 0.125, "formation_energy_eV_per_atom": -1.144, "structure_is_from": "the Materials Project"}], "energy_above_that_mixture_meV_per_atom": 130}, "notes_on_the_results": {"notes": ["Through its 12 Cl, Tl shares edges with 6 Tl and 6 Co, and corners with 6 Sn. Through its 4 Cl, Co shares edges with 3 Tl, and corners with 3 Sn. Through its 6 Cl, Sn shares corners with 6 Tl and 6 Co.", "Occupations of the d shells' natural orbitals, out of 1 for each spin, with U = 2.3 eV on Co: Co, majority 1.00 × 2, 0.99 × 3 and minority 0.99 × 2, 0.14, 0.11 × 2.", "The electrons with a U may settle in several states, and this is the lowest that a search found in this cell.", "Spin–orbit coupling changes the gap by at most a third, and on average narrows the direct gaps by under a third of the least one, so the bands are taken not to be inverted by it."]}, "run_times": {"relaxation_and_ground_state": ["The learned potential PET-OMat, first guess at the structure, which DFT may not use (12 atoms): 11 s on 4 vCPUs (AMD EPYC).", "Our DFT code, r²SCAN+U+rVV10 single point, 8 runs (12 atoms, spin-polarised): from 15 s (48 k-points, light settings) to 30 s (32 k-points) on 4 vCPUs (Intel Xeon), summing to 2.8 min.", "Our DFT code, r²SCAN+U+rVV10 single point, 10 runs (spin-polarised): from 7 s (24 atoms, 25 k-points, light settings) to 37 s (48 atoms, 16 k-points, light settings) on 16 vCPUs (Intel Xeon), summing to 3.0 min.", "Our DFT code, r²SCAN+U+rVV10 search for the lowest filling of the orbitals (12 atoms, 16 k-points, spin-polarised, light settings): 2.2 min on 4 vCPUs (Intel Xeon).", "Our DFT code, r²SCAN+U+rVV10 search for the lowest filling of the orbitals (24 atoms, 16 k-points, spin-polarised, light settings): 21 s on 16 vCPUs (Intel Xeon).", "Our DFT code, r²SCAN+U+rVV10 relaxation, 6 runs (spin-polarised): from 18 s (12 atoms, 200 k-points, 2 steps) to 81 s (24 atoms, 36 k-points, 6 steps) on 16 vCPUs (Intel Xeon), summing to 4.5 min.", "Our DFT code, r²SCAN+U+rVV10 single point (12 atoms, 49 k-points, light settings): 41 s on 4 vCPUs (Intel Xeon).", "Our DFT code, r²SCAN+U+rVV10 single point with band energies, 4 runs (24 atoms, spin-polarised): from 23 s (25 k-points, bands at 9 k-points) to 56 s (100 k-points, bands at 49 k-points) on 16 vCPUs (Intel Xeon), summing to 2.7 min.", "Our DFT code, r²SCAN+U+rVV10+SOC single point with band energies, 2 runs (24 atoms, 25 k-points): 30 s (bands at 9 k-points) and 40 s (with a search for the band edges over many further k-points) on 16 vCPUs (Intel Xeon).", "Together these used 3.5 vCPU-hours."]}}